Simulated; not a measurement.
{"fragment": "O", "formula": "O", "face": "NiAl(110)", "about": "Part of a network of reactions for the thermal atomic layer deposition of NiAl on itself. The slab was cut from the crystal at rev-vdW-DF2's lattice (a = 2.881 Å), and is 6.2 Å thick, with its lowest 50% of atoms held and Al and Ni outermost. In rev-vdW-DF2 it had the lowest surface energy of 8 endings of 5 low-index faces that aren't polar, each in its smallest cell, at chemical potentials midway between those of the film's equilibria with its two neighbouring solids. In rev-vdW-DF2's tests of this slab with Cl, CO and an adatom, a finer k-mesh than the energies' moved an energy of adsorption by up to 0.02 eV (1.2%), a wider cell (where the site was the same) by 0.01 eV (1.1%), and more held layers by 0.04 eV (2.9%), where the percentages are of those energies' mean size.", "method": "Plane-wave PAW DFT. rev-vdW-DF2 made the structures and vibrations, from starts that learned potentials proposed, and r²SCAN+rVV10, optB88-vdW and RPBE are single points on those structures. optB88-vdW is close kin to rev-vdW-DF2, so their agreement shows little, and RPBE has no dispersion, so it binds large fragments too weakly. A star marks what is adsorbed. Each fragment is alone in its cell on a clean face, where a film that grows is crowded and rough. Energies are electronic, with no zero-point energy unless they say so. The slab is Al32Ni32, with its lowest 32 atoms held, in a cell of 0.94 nm² by 20 Å, with a dipole correction. Its k-mesh is 2×2 shifted for structures and 3×3 for energies, which are extrapolated from a Gaussian smearing of 0.2 eV. Each energy had a search for lower electronic states. rev-vdW-DF2's also tested for a magnet, and the other methods have spin only where it found one. Free molecules and solids were relaxed in rev-vdW-DF2 too, in cells and meshes of their own, and each method has one cutoff for them and the slab. Atoms count as bonded within 1.22 times the sum of their covalent radii plus 0.1 Å, and hollows of different stacking aren't told apart. Wavenumbers are with the slab held still, so by the reduced mass the stretch of a bond to one of its atoms is too low, by up to about half where that atom is much the lighter.", "search": "The learned potential PET-MAD relaxed 32 starts, which were made by docking it at random sites. Another learned potential relaxed 48 more starts. DFT relaxed 2 of the proposed structures.", "known_errors": ["Against 9 binding energies of H, O and small molecules on Ru, Rh and Ir, derived from measurements, the mean absolute error was 0.33 eV (29% of the mean size) in rev-vdW-DF2, 0.49 (43%) in r²SCAN+rVV10, 0.33 (29%) in optB88-vdW and 0.29 (25%) in RPBE. In rev-vdW-DF2, all of them were too strong. RPBE's error is mostly that of NH₃ and two alkanes, which it binds too weakly or not at all. In rev-vdW-DF2, 7 differences between them of over 0.2 eV (0.61 on average) were 25% off, and 100% had the right sign. So rev-vdW-DF2 missed our pass mark (0.2 eV and 25%, with differences under 50% off and 85% right in sign). Trends between faces are barely tested. No measured case had a halogen, a precursor or a large ligand, or was on Mo or a compound.", "A random 75 early fragments were searched again, about three times as hard and from another seed. In rev-vdW-DF2 that found a state over 0.1 eV lower (3% of a mean formation energy) in 6 of them, by at most 0.8 eV. The larger ones among them had had about 50 to 65 starts on PET-MAD, where later ones have 112."], "formation_energy_eV": {"reaction": "H2O(g) → O* + H2(g)", "rev-vdW-DF2": -0.79, "r²SCAN+rVV10": -0.83, "optB88-vdW": -0.96, "RPBE": -0.35, "range": "0.61 eV, 83% of their mean size (0.17 eV without RPBE)", "signs": "agree"}, "in_rev-vdW-DF2": {"bonded": "O to 2 Al and 1 Ni", "bonds_to_the_slab_Å": {"O1–Al(s)": [1.81, 1.81], "O1–Ni(s)": [1.99]}, "bader_charge_e": -1.53, "work_function_eV": {"clean": 4.89, "with_it": 4.96}, "d_band_centre_of_the_bonded_atoms_when_clean_eV": -1.53, "largest_move_of_a_slab_atom_Å": 0.18, "wavenumbers_cm-1": "301 447 509", "poses_and_their_eV_above_it_on_the_structures_mesh": [["O to 2 Al and 1 Ni", 0.0], ["O to 2 Al and 2 Ni", 0.67]], "structure_Å": "O1 0.00 0.00 1.00; Al(s) 1.32 0.84 0.09; Al(s) -0.35 -1.52 0.09; Ni(s) -1.33 0.94 -0.13"}, "run_times": ["a search for a fragment's poses with the learned potential PET-MAD (65 atoms): 40 s on 16 vCPUs (AMD EPYC).", "relaxations with a learned potential, and not DFT (65 atoms): 4 s on one shared H100.", "rev-vdW-DF2 relaxation of a slab, 3 runs (64 to 65 atoms): 23 to 33 s each on 16 vCPUs (AMD EPYC).", "rev-vdW-DF2 single point on a slab, with a search for lower electronic states, 3 runs (64 to 65 atoms): 11 to 133 s each on 16 vCPUs (AMD EPYC).", "r²SCAN+rVV10 single point on a slab, with a search for lower electronic states, 2 runs (64 to 65 atoms): 55 to 61 s each on 16 vCPUs (AMD EPYC).", "optB88-vdW single point on a slab, with a search for lower electronic states, 2 runs (64 to 65 atoms): 19 to 30 s each on 16 vCPUs (AMD EPYC).", "RPBE single point on a slab, with a search for lower electronic states, 2 runs (64 to 65 atoms): 16 s each on 16 vCPUs (AMD EPYC).", "rev-vdW-DF2 force constants of an adsorbate by finite differences in the DFT code (65 atoms): 52 s on 16 vCPUs (AMD EPYC)."]}